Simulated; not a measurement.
{"step": "Si–Si + HCl → Si–Cl + H–Si", "site": "a vacancy of O", "place": "0.1 Å into the Si from interface 1, Si(001) under SiO₂", "stack": "SiO₂ on Si(001)", "series": ["the reactions of one O vacancy (at O197, a vacancy of O) in a stack of SiO₂ on Si(001), by the reagent", "the step Si–Si + HCl → Si–Cl + H–Si, at the O vacancy of amorphous SiO₂ in a stack of SiO₂ on Si(001), by its depth at interface 1, Si(001) under SiO₂"], "model": "The clean cell has 258 atoms and is 12.2 × 12.2 Å in the plane. It repeats 18 Å of Si and 12 Å of amorphous SiO₂, with no vacuum. In the plane the Si has r²SCAN's lattice constant (a = 5.444 Å). The film is one small, fully bonded network of about 2.3 g/cm³, which stands in for the glass. The channel's atoms with one, two and three bonds to O number 2, 6 and 2 at interface 1, and 4, 5 and 2 at interface 2. The cell is one of 48 networks that were annealed by switching bonds under a model of springs, with six H atoms on chosen sorts of site. The learned potential PET-MAD relaxed the lowest, and r²SCAN chose among eight for a low energy, a clean gap, a small field in the channel and a usual density. The cell was aged until 47 anneals and pushes with PET-MAD proposed nothing that r²SCAN put 0.01 eV lower. r²SCAN then relaxed its atoms and its period. A real interface has many local structures, and this is only one.", "method": "Plane-wave PAW DFT in our DFT code, with waves that fade out about a cutoff of 510 eV and end at 561, the one k-point (¼, ¼, ¼) and 0.01 eV of Gaussian smearing. A model of springs sketched routes for this step, with its possible partners and the sides from which they meet. PET-MAD and another learned potential followed those, and proposed 2 routes. The meta-GGA r²SCAN took a single point at each one's top, and relaxed the ends of each, with all atoms free in a fixed lattice. It ran a climbing-image nudged elastic band of five inner images on 1 of them. The screened hybrid HSE06 then relaxed that route's ends and band again. The values in the double range-separated hybrid HISS are single points on HSE06's structures. The values in r²SCAN+rVV10 and the GGA RPBE are single points on r²SCAN's structures. The periodic images of each stage's fitted dipole are removed by this study's own model of layered dielectrics. Every functional's start, top and end were solved with a search for lower electronic states. This is one step at one site of one model, and another mechanism can be lower. The energies have no vibrations, tunnelling or temperature.", "known_errors": "Against 10 measured activation energies of H₂'s reaction with dangling bonds and of the H's loss, with zero-point terms, HSE06 was 0.35 eV off on average (16% of their size). That missed our marks, but beat predicting no change between like cases. The others' mean misses were: HISS 0.36 eV (17%), r²SCAN 0.39 eV (18%). At the Si and Ge of a channel, its barriers counted from H₂ in the gas were on average 0.33 eV too low (21%), and its energies to free an H atom 0.48 eV too high (18%). Some of the measured barriers count from H₂ dissolved in the oxide, which could move that first error by 0.1 eV (6%) either way. Those are all in Si, SiGe, SiC or SiO₂, and no other material's, passivant's or step's energy was checked. In 162 cases drawn at random, a wider search from another seed found a top over 0.1 eV lower in r²SCAN for 11, by up to 1.05 eV (65% of its barrier). In 124 cases, VASP's r²SCAN barrier on the same structures differed by 0.01 eV on average (0.9%). A site alone was relaxed once from the clean stack's structure, with no search for lower forms. ", "conventions": "The reaction energy is the end's less the start's. Each is this route's own local minimum, with the reactants or the products side by side, and their lowest form can lie well under it. Atoms keep their numbers in the clean stack, but for added ones and the site's own H, which follow those, and z runs across the layers. Each near atom is given in one periodic image, so a bond may cross the cell's edge. An IAO charge is an atom's charge in our DFT code's intrinsic atomic orbitals.", "bonds_in_HSE06": {"broken": ["Si130–Si158", "Cl259–H260"], "formed": ["Si130–Cl259", "Si158–H260"]}, "barrier_eV": {"HSE06": 1.23, "HISS": 1.32, "r²SCAN": 1.08, "r²SCAN+rVV10": 1.07, "RPBE": 1.17}, "reverse_barrier_eV": {"HSE06": 0.9, "HISS": 1.06, "r²SCAN": 0.78, "r²SCAN+rVV10": 0.78, "RPBE": 0.53}, "reaction_energy_eV": {"HSE06": 0.34, "HISS": 0.25, "r²SCAN": 0.3, "r²SCAN+rVV10": 0.29, "RPBE": 0.64}, "eV over the neutral site alone and HCl in the gas": {"start": {"HSE06": 0.1, "HISS": 0.05, "r²SCAN": -0.11, "r²SCAN+rVV10": -0.38, "RPBE": 0.46}, "top": {"HSE06": 1.33, "HISS": 1.37, "r²SCAN": 0.97, "r²SCAN+rVV10": 0.69, "RPBE": 1.63}, "end": {"HSE06": 0.43, "HISS": 0.3, "r²SCAN": 0.19, "r²SCAN+rVV10": -0.09, "RPBE": 1.1}}, "agreement_of_the_functionals": {"spread_of_the_barrier": "0.25 eV, or 20% of HSE06's barrier", "all_give_the_reaction_energy_one_sign": true}, "paths": {"HSE06": {"distance_along_it_angstrom": [0.0, 1.25, 2.62, 3.91, 5.39, 6.19, 7.01], "uncorrected_energy_eV": [0.0, 0.27, 1.24, 0.98, 0.47, 0.4, 0.33], "lengths_angstrom": {"Si130–Si158": [2.38, 2.42, 2.72, 2.91, 3.16, 3.27, 3.28], "Si130–Cl259": [3.93, 3.69, 3.28, 2.66, 2.15, 2.12, 2.11], "Si158–H260": [3.5, 2.58, 1.69, 1.53, 1.46, 1.46, 1.46], "Cl259–H260": [1.3, 1.29, 1.85, 2.42, 2.51, 2.56, 2.57]}}, "r²SCAN": {"distance_along_it_angstrom": [0.0, 1.04, 2.71, 3.91, 5.0, 6.01, 7.1], "uncorrected_energy_eV": [0.0, 0.19, 1.09, 0.9, 0.53, 0.37, 0.29], "lengths_angstrom": {"Si130–Si158": [2.38, 2.4, 2.71, 2.91, 3.04, 3.23, 3.29], "Si130–Cl259": [3.9, 3.84, 3.31, 2.8, 2.2, 2.14, 2.12], "Si158–H260": [3.49, 2.75, 1.68, 1.53, 1.48, 1.46, 1.46], "Cl259–H260": [1.31, 1.29, 1.86, 2.43, 2.47, 2.56, 2.59]}}}, "hydrogen's_vibrations_in_r²SCAN": {"moving_atoms_with_all_others_held": ["H260"], "harmonic_modes_per_cm": {"start": [434, 588, 2487], "top": ["441i", 811, 1461], "end": [760, 991, 2292]}, "zero_point_energy_to_add_eV": {"barrier": {"H": -0.077, "D": -0.054}, "reverse_barrier": {"H": -0.11, "D": -0.078}, "reaction_energy": {"H": 0.033, "D": 0.023}}}, "rates": {"about": "Estimates as (kT/h) exp(−barrier/kT), with any zero-point term above, and with no entropy or tunnelling. They are for atoms that already lie as at that end, so the supply of a reactant isn't in them. A barrier under 0.15 eV has none, nor has a path with no top between its ends, or an end that is held or that lies over a dip. The isotope ratio is from the harmonic partition functions of the modes above. An error of 0.1 eV is a factor of 18 at 125 °C, and of 6 at 400 °C.", "forward at 125 °C": {"log10_per_second": {"HSE06": -1.7, "HISS": -2.8, "r²SCAN": 0.2, "r²SCAN+rVV10": 0.3, "RPBE": -0.9}, "spread_in_decades": 3.1, "rate_over_that_with_D_for_every_moving_H": 2.3}, "forward at 400 °C": {"log10_per_second": {"HSE06": 4.5, "HISS": 3.8, "r²SCAN": 5.6, "r²SCAN+rVV10": 5.7, "RPBE": 5.0}, "spread_in_decades": 1.9, "rate_over_that_with_D_for_every_moving_H": 1.8}, "reverse at 125 °C": {"log10_per_second": {"HSE06": 2.9, "HISS": 0.9, "r²SCAN": 4.4, "r²SCAN+rVV10": 4.4, "RPBE": 7.6}, "spread_in_decades": 6.7, "rate_over_that_with_D_for_every_moving_H": 2.7}, "reverse at 400 °C": {"log10_per_second": {"HSE06": 7.2, "HISS": 6.0, "r²SCAN": 8.1, "r²SCAN+rVV10": 8.1, "RPBE": 10.0}, "spread_in_decades": 4.0, "rate_over_that_with_D_for_every_moving_H": 1.9}}, "electrons_in_HSE06": {"gap of Si, eV": 1.13, "start": {"iao_charges": {"Cl259": -0.25, "H260": 0.23, "Si158": 1.45, "Si130": 0.49}}, "top": {"iao_charges": {"Cl259": -0.58, "H260": 0.01, "Si158": 1.58, "Si130": 0.73}, "localised orbitals over the valence edge of Si": [{"eV": -1.91, "spin": "both", "filling": 1.0, "largest_shares": {"Cl259": 0.48}}, {"eV": -1.87, "spin": "both", "filling": 1.0, "largest_shares": {"Cl259": 0.34}}]}, "end": {"iao_charges": {"Cl259": -0.26, "H260": -0.16, "Si158": 1.51, "Si130": 0.85}}}, "ends_in_HSE06": {"start": [{"atom": "Cl259", "bonds_angstrom": {"H260": 1.303}}, {"atom": "H260", "bonds_angstrom": {"Cl259": 1.303}}, {"atom": "Si158", "bonds_angstrom": {"O225": 1.613, "O189": 1.622, "O238": 1.624, "Si130": 2.382}, "bond_angles_degrees": [89.4, 107.5, 107.8, 109.5, 113.7, 125.6]}, {"atom": "Si130", "bonds_angstrom": {"O181": 1.673, "Si120": 2.36, "Si158": 2.382, "Si111": 2.389}, "bond_angles_degrees": [101.0, 107.5, 108.4, 109.1, 111.3, 118.0]}], "end": [{"atom": "Cl259", "bonds_angstrom": {"Si130": 2.107}}, {"atom": "H260", "bonds_angstrom": {"Si158": 1.46}}, {"atom": "Si158", "bonds_angstrom": {"H260": 1.46, "O225": 1.604, "O238": 1.609, "O189": 1.642}, "bond_angles_degrees": [100.2, 103.0, 109.5, 109.7, 115.8, 117.1]}, {"atom": "Si130", "bonds_angstrom": {"O181": 1.622, "Cl259": 2.107, "Si111": 2.334, "Si120": 2.409}, "bond_angles_degrees": [93.9, 96.8, 100.3, 104.4, 120.8, 142.8]}]}, "near_atoms_in_HSE06_angstrom": {"start": {"H260": [-0.27, 1.89, 0.47], "Si158": [0.07, -1.57, 0.03], "Si130": [-0.29, 0.08, -1.65], "Cl259": [0.22, 2.14, 1.65], "O181": [-0.82, 1.59, -1.17], "O225": [0.9, -1.35, 1.39], "O189": [1.02, -2.39, -1.0], "O238": [-1.23, -2.49, 0.33], "H141": [2.31, 0.77, 2.69], "Si165": [1.07, -1.04, 2.97], "Si111": [1.63, 0.33, -3.05], "O243": [-0.38, -0.52, 3.46], "O183": [3.67, 0.24, -0.47], "Si120": [-1.85, -0.81, -3.19], "Si128": [-1.27, 3.07, -1.81], "O195": [-3.73, -0.5, -0.72], "O140": [2.27, -0.01, 3.25], "Si122": [3.42, 1.16, -1.81], "O255": [-3.73, 0.71, 1.58], "O182": [2.93, 2.63, -1.29], "H133": [-1.51, 3.94, -0.62], "Si121": [1.28, -3.84, -1.69], "Si153": [-1.86, -3.84, 0.97], "H139": [2.75, 2.92, 1.96], "Si126": [-3.65, -1.56, -1.97], "O202": [-3.32, -3.09, -1.49], "O199": [-2.87, 3.04, 2.56], "O222": [-0.71, -4.56, 1.83], "O196": [1.64, -4.84, -0.46], "O256": [1.85, 4.75, -0.41], "O213": [-1.07, 5.04, 2.45]}, "top, those over 0.1 Å from the start": {"H260": [0.0, 0.0, 0.0], "Si158": [0.09, -1.68, 0.17], "Si130": [-0.31, 0.13, -1.82], "Cl259": [0.5, 1.41, 1.1], "O181": [-1.0, 1.54, -1.46], "O225": [0.96, -1.72, 1.5], "O189": [0.91, -2.29, -1.08], "H141": [2.08, 0.69, 2.61], "Si165": [1.1, -1.17, 3.02], "O243": [-0.35, -0.68, 3.49], "O196": [1.62, -4.71, -0.42], "O256": [1.84, 4.87, -0.46]}, "end, those over 0.1 Å from the start": {"H260": [-1.22, -1.02, 0.23], "Si158": [-0.21, -2.07, 0.3], "Si130": [-0.12, 0.44, -1.82], "Cl259": [0.81, 0.55, 0.07], "O181": [-1.01, 1.78, -1.58], "O225": [0.66, -2.12, 1.64], "O189": [0.78, -2.24, -1.0], "O238": [-1.08, -3.41, 0.16], "H141": [2.91, -0.54, 2.26], "Si165": [1.0, -1.34, 3.01], "Si111": [1.76, 0.49, -3.2], "O183": [3.77, 0.31, -0.54], "Si120": [-1.77, -0.78, -3.08], "Si128": [-1.32, 3.33, -1.97], "O140": [2.21, -0.29, 2.87], "Si122": [3.48, 1.27, -1.84], "O182": [2.95, 2.73, -1.32], "H133": [-1.5, 4.15, -0.74], "Si121": [1.21, -3.7, -1.63], "Si153": [-2.1, -4.36, 0.95], "H139": [2.68, 2.84, 2.01], "O199": [-2.91, 2.92, 2.54], "O222": [-1.19, -5.13, 2.0], "O196": [1.69, -4.66, -0.38], "O256": [1.84, 4.91, -0.52], "O213": [-0.93, 4.65, 2.68]}}, "run_times": ["r²SCAN relaxation in our DFT code (258 atoms): 66 s on 16 vCPUs (AMD EPYC).", "r²SCAN single point with a search for lower states in our DFT code, 5 runs (257 to 259 atoms): 119 to 257 s each on 16 vCPUs (AMD EPYC, AMD EPYC 9755, Intel Xeon).", "sketches of the reaction's routes from a model of springs: 4 s on 2 vCPUs (AMD EPYC).", "searches for saddles and their ends with a learned potential, and not DFT (259 atoms): 51 s on one shared H100.", "r²SCAN single point in our DFT code, 2 runs (259 atoms): 43 to 51 s each on 16 vCPUs (AMD EPYC, Intel Xeon 6975P-C).", "r²SCAN relaxation of a reaction's end in our DFT code, 5 runs (257 to 259 atoms): 88 to 219 s each on 16 vCPUs (AMD EPYC, AMD EPYC 9755, Intel Xeon).", "search of the reaction's routes with the learned potential PET-MAD (259 atoms): 591 s on 16 vCPUs (Intel Xeon).", "r²SCAN elastic band in our DFT code (259 atoms): 1,030 s on 16 vCPUs (AMD EPYC).", "HSE06 relaxation in our DFT code (258 atoms): 20 s on one H100.", "HSE06 single point with a search for lower states in our DFT code (258 atoms): 34 s on one H200.", "HSE06 relaxation of a reaction's end in our DFT code, 2 runs (257 to 259 atoms): 437 to 887 s each on 16 vCPUs (Intel Xeon, Intel Xeon 6975P-C).", "HSE06 relaxation of a reaction's end in our DFT code (259 atoms): 17 s on one H100.", "HSE06 elastic band in our DFT code (259 atoms): 107 s on one H100.", "HSE06 single point with a search for lower states in our DFT code, 3 runs (259 atoms): 35 to 36 s each on one H100.", "HSE06 single point with a search for lower states in our DFT code (257 atoms): 982 s on 32 vCPUs (Intel Xeon).", "HISS single point with a search for lower states in our DFT code, 3 runs (259 atoms): 49 to 53 s each on one H100.", "HISS single point with a search for lower states in our DFT code (258 atoms): 60 s on one H200.", "HISS single point with a search for lower states in our DFT code (257 atoms): 1,903 s on 32 vCPUs (Intel Xeon).", "RPBE single point with a search for lower states in our DFT code, 5 runs (257 to 259 atoms): 65 to 263 s each on 16 vCPUs (AMD EPYC, Intel Xeon).", "r²SCAN+rVV10 single point with a search for lower states in our DFT code, 5 runs (257 to 259 atoms): 96 to 372 s each on 16 vCPUs (AMD EPYC, Intel Xeon).", "r²SCAN displacements of hydrogen in our DFT code, 3 runs (259 atoms): 288 to 574 s each on 16 vCPUs (Intel Xeon)."]}